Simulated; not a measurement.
{"material": "TaGe₂ on ZnO(0001)", "family": "contacts to zinc oxide and gallium oxide", "design": {"semiconductor": "ZnO", "face": "(0001)", "contact": "TaGe2"}, "name": "TaGe₂ on ZnO(0001)", "semiconductor": "ZnO", "semiconductor_face": "(0001)", "contact": "TaGe2", "contact_structure": "CrSi₂ type", "contact_space_group": "P6_222", "spin": "none, so any magnetic order is left out", "terminating_element": null, "segregated_element": null, "method": "Periodic cells of alternating semiconductor and contact, each with two interfaces and its own orientation of the contact, which takes the strain. The learned potential PET-MAD chose each cell's endings and arrangement. Our DFT code then relaxed all but the semiconductor's middle in r²SCAN (PAW, 480 eV). A barrier joins r²SCAN's Fermi level to the bulk's HSE06 band edges through the electrostatic potential in that middle, with spin–orbit coupling in the valence edge. It is the named face's, and the interface energy is the mean of that face's and the opposite one's. The interface energy is against the bulk semiconductor and the strained contact, whose strain energy is the learned potential's, at the chemical potentials given, which are in the middle of any range that is left free, and against the pure element for any added atoms. That with no reservoir has each cell at the potentials that favour it least, of those that the two crystals allow. A relaxation has settled once its forces are under 0.12 eV/Å and the next step promises under 0.03 eV, or once they are under 0.35 eV/Å and two steps have gained under 0.03 eV.", "check_against_measurements": {"summary": "This method failed its comparison with measurements on such contacts. Against published electron barriers of 28 contacts on ZnO and β-Ga₂O₃, it was 0.57 eV off (root mean square), and 0.28 eV too low on average. The difference between two contacts was 0.75 eV off, which is worse than the 0.25 eV of predicting none, as it makes barriers vary with the metal far more than measured ones do. Compounds and interface energies are unchecked. That comparison came before the search was made to favour stoichiometric faces, and a rerun of most of its cases was still worse than predicting none. The calculated gaps of ZnO and β-Ga₂O₃ are only 2.50 and 4.19 eV, against a measured 3.35 (as quoted in Allen's thesis, University of Canterbury, 2008) and 4.88 (as quoted by Mock et al., Physical Review B 96, 245205, 2017), so hole barriers are probably too low. So these values are this method's, and aren't known to be a real contact's.", "properties": {}}, "notes": ["on this polar face the barrier is rough, as the potential's slope in the semiconductor's middle is followed in a straight line to the face", "every interface is clean and at 0 K; the search lets the outer 3 to 4 Å of each crystal mix, which for a reactive metal can take up most or all of the contact, as that may be only 11 Å thick", "the search is short and can miss the lowest arrangement, and the barriers have no image lowering or band bending", "the k-mesh is shifted to leave out the zone's centre, so states at a band's very edge aren't sampled; a negative barrier means that the Fermi level lies in the band, and its size is rough", "VASP supplied the band edges' small steps from the k-mesh to the true extrema, and the spin–orbit shift", "in choosing the cells, any more or less O than a stoichiometric face has was priced at whichever end of the semiconductor's range of chemical potentials favours it least", "the search could add or remove outer atoms, so the element that meets the contact needn't be the one that usually ends this face"], "caution": "Some of these results are doubtful; see the notes after them.", "electron_barrier_eV": -0.84, "hole_barrier_eV": 3.34, "hse06_band_gap_eV": 2.5, "interface_energy_J_per_m2": 0.9, "interface_energy_with_no_reservoir_J_per_m2": 1.75, "values_are": "means over the cells", "cells_without_a_result": 0, "barrier_standard_error_eV": 0.19, "barrier_standard_error_is": "from the 0.27 eV by which such a contact's cells usually scatter", "chemical_potentials_against_the_elements_eV": {"Zn": -1.64, "O": -1.64, "Ta": -0.3, "Ge": -0.15}, "cells": [{"contact_face": "(0001)", "contact_strains_percent": [-0.4, -0.4], "area_angstrom2": 63.6, "formula": "Ge42O64Ta23Zn61", "electron_barrier_eV": -0.83, "hole_barrier_eV": 3.33, "interface_energy_J_per_m2": 1.03, "rough_electron_barrier_at_the_opposite_face_eV": 0.2, "depth_of_the_deepest_atom_whose_bonding_differs_from_the_bulks_angstrom": 5.0, "k_mesh": [4, 4, 1], "largest_force_eV_per_angstrom": 0.082, "relaxation_settled": true, "thickest_mixed_layer_angstrom": 0.3, "contact_atoms": 65, "contact_atoms_over_3.6_angstrom_from_the_semiconductors": 45, "structure_from_the_learned_potential": {"lattice_angstrom": [[-1.619, -8.415, 0.0], [6.478, -5.61, 0.0], [-2.932, -2.586, 40.433]], "species": ["Ge", "Ge", "Ge", "Ta", "Ge", "Ta", "Ge", "Ta", "Ge", "Ta", "Ge", "Ta", "Ge", "Ta", "Ge", "Ge", "Ge", "Ge", "Ta", "O", "O", "O", "O", "O", "O", "Zn", "Zn", "O", "Zn", "Zn", "Zn", "Zn", "O", "O", "O", "O", "O", "O", "O", "Zn", "Zn", "Zn", "Zn", "Zn", "Zn", "Zn", "O", "O", "O", "O", "O", "O", "O", "Zn", "Zn", "Zn", "Zn", "Zn", "Zn", "Zn", "O", "O", "O", "O", "O", "O", "O", "Zn", "Zn", "Zn", "Zn", "Zn", "Zn", "Zn", "O", "O", "O", "O", "O", "O", "O", "Zn", "Zn", "Zn", "Zn", "Zn", "Zn", "Zn", "O", "O", "O", "O", "O", "O", "O", "Zn", "Zn", "Zn", "Zn", "Zn", "Zn", "Zn", "O", "O", "O", "O", "O", "O", "O", "Zn", "Zn", "Zn", "Zn", "Zn", "Zn", "Zn", "Zn", "Zn", "Zn", "Zn", "O", "O", "O", "Zn", "O", "Zn", "O", "Zn", "O", "O", "O", "O", "O", "Zn", "Zn", "Zn", "Zn", "O", "O", "Zn", "Zn", "Ta", "O", "O", "O", "Ge", "Ge", "Ta", "Ge", "Ge", "Ta", "Ge", "Ta", "Ge", "Ge", "Ge", "Ge", "Ge", "Ge", "Ge", "Ta", "Ta", "Ta", "Ge", "Ge", "Ge", "Ta", "Ta", "Ta", "Ge", "Ge", "Ge", "Ge", "Ge", "Ge", "Ta", "Ta", "Ta", "Ge", "Ge", "Ge", "Ge", "Ge", "Ge", "Ta", "Ta", "Ta", "Ge", "Ge", "Ge"], "cartesian_positions_angstrom": [[2.127, -10.967, -15.497], [2.787, -8.168, -15.504], [4.409, -12.802, -15.457], [4.9, -10.029, -15.558], [5.418, -7.144, -15.454], [3.25, -5.333, -15.537], [0.505, -6.278, -15.437], [0.021, -9.057, -15.534], [1.117, -3.552, -15.401], [3.239, -11.801, -13.28], [2.5, -1.638, -13.296], [1.704, -7.332, -13.316], [3.969, -9.122, -13.311], [6.446, -8.123, -13.212], [4.309, -6.214, -13.239], [-0.266, -5.435, -12.881], [2.221, -4.464, -13.113], [5.224, -13.656, -12.878], [2.376, -9.64, -11.357], [6.224, -7.936, -11.144], [3.373, -11.426, -11.167], [1.877, -7.793, -11.257], [5.028, -13.771, -10.863], [3.383, -5.586, -10.52], [2.675, -2.146, -10.346], [5.005, -6.503, -10.279], [4.89, -12.031, -10.044], [-0.021, -5.495, -10.765], [-0.132, -3.782, -9.982], [1.662, -6.28, -10.062], [3.481, -3.847, -9.914], [-0.44, -9.477, -9.968], [4.93, -6.579, -8.259], [3.236, -9.342, -8.374], [4.842, -12.108, -8.124], [0.019, -3.738, -8.11], [1.606, -6.543, -8.143], [-0.076, -9.334, -8.079], [3.281, -3.759, -7.995], [0.016, -5.626, -7.441], [4.775, -8.43, -7.571], [3.243, -11.085, -7.495], [1.655, -8.461, -7.612], [3.298, -5.685, -7.518], [1.652, -2.796, -7.447], [6.419, -5.566, -7.445], [3.24, -11.196, -5.536], [1.623, -8.418, -5.611], [0.003, -5.607, -5.504], [4.847, -8.418, -5.597], [3.25, -5.634, -5.55], [1.619, -2.803, -5.5], [-0.011, 0.013, -5.505], [3.25, -3.759, -4.908], [0.015, -9.332, -4.903], [4.844, -12.137, -4.884], [3.226, -9.329, -4.896], [1.629, -6.566, -4.904], [-0.017, -3.725, -4.896], [4.858, -6.568, -4.89], [3.239, -3.74, -2.929], [0.0, -9.35, -2.929], [4.858, -12.154, -2.929], [3.239, -9.35, -2.929], [1.619, -6.545, -2.929], [0.0, -3.74, -2.929], [4.858, -6.545, -2.929], [3.239, -11.219, -2.296], [1.619, -8.415, -2.296], [0.0, -5.61, -2.296], [4.858, -8.415, -2.296], [3.239, -5.61, -2.296], [1.619, -2.805, -2.296], [0.0, 0.0, -2.296], [3.239, -11.219, -0.316], [1.619, -8.415, -0.316], [0.0, -5.61, -0.316], [4.858, -8.415, -0.316], [3.239, -5.61, -0.316], [1.619, -2.805, -0.316], [0.0, 0.0, -0.316], [3.239, -3.74, 0.316], [0.0, -9.35, 0.316], [4.858, -12.154, 0.316], [3.239, -9.35, 0.316], [1.619, -6.545, 0.316], [0.0, -3.74, 0.316], [4.858, -6.545, 0.316], [3.239, -3.74, 2.296], [0.0, -9.35, 2.296], [4.858, -12.154, 2.296], [3.239, -9.35, 2.296], [1.619, -6.545, 2.296], [0.0, -3.74, 2.296], [4.858, -6.545, 2.296], [3.239, -11.219, 2.929], [1.619, -8.415, 2.929], [0.0, -5.61, 2.929], [4.858, -8.415, 2.929], [3.239, -5.61, 2.929], [1.619, -2.805, 2.929], [0.0, 0.0, 2.929], [3.226, -11.224, 4.953], [1.612, -8.418, 4.918], [0.011, -5.603, 4.926], [4.853, -8.43, 4.912], [3.22, -5.618, 4.963], [1.596, -2.761, 4.917], [0.035, -0.025, 4.934], [3.186, -3.726, 5.454], [0.052, -9.335, 5.72], [4.876, -12.163, 5.449], [3.236, -9.328, 5.509], [1.586, -6.572, 5.543], [-0.007, -3.737, 5.526], [4.871, -6.57, 5.475], [0.195, -0.097, 7.744], [1.514, -2.466, 7.83], [3.209, -5.595, 7.799], [3.202, -11.26, 7.785], [4.842, -12.199, 7.491], [3.222, -9.364, 7.533], [3.12, -3.69, 7.53], [-0.053, -5.587, 8.152], [0.006, -3.736, 7.523], [4.852, -8.446, 8.191], [4.831, -6.558, 7.497], [1.429, -8.58, 7.979], [1.572, -6.597, 7.606], [-1.018, -9.678, 9.221], [-0.272, -5.707, 10.136], [4.892, -8.574, 10.201], [1.681, -8.587, 10.106], [5.505, -6.745, 10.418], [0.014, -3.894, 11.006], [1.084, -6.903, 10.749], [0.282, -9.796, 10.67], [2.003, -3.37, 10.657], [4.858, -4.941, 10.497], [4.768, -12.165, 11.193], [3.291, -9.001, 11.222], [3.414, -4.221, 11.608], [0.357, -1.333, 11.887], [3.136, -10.983, 11.622], [2.397, -5.891, 11.702], [-0.258, -4.23, 13.524], [-0.687, -6.953, 13.485], [0.327, -1.372, 13.773], [4.061, -7.977, 13.578], [1.455, -8.793, 13.62], [2.008, -6.022, 13.773], [2.377, -3.214, 13.788], [3.486, -10.768, 13.726], [4.73, -5.153, 13.768], [4.97, -10.29, 15.894], [0.128, -9.279, 15.943], [5.387, -7.503, 15.947], [0.54, -6.492, 15.936], [2.18, -11.18, 15.943], [3.349, -5.601, 15.96], [2.76, -8.388, 15.97], [4.425, -13.052, 15.95], [1.085, -3.731, 15.964], [5.716, -6.071, 18.179], [0.848, -5.136, 18.201], [2.48, -9.807, 18.198], [0.338, -7.922, 18.215], [3.571, -4.181, 18.186], [5.182, -8.864, 18.211], [3.045, -6.977, 18.208], [4.67, -11.642, 18.192], [1.431, -2.298, 18.187], [1.407, -8.885, 20.448], [4.642, -5.145, 20.441], [-0.223, -4.21, 20.458], [0.326, -1.384, 20.442], [1.946, -6.052, 20.447], [3.565, -10.734, 20.447], [-0.754, -6.97, 20.443], [2.496, -3.23, 20.444], [4.119, -7.906, 20.456], [0.581, -6.51, 22.68], [2.212, -11.175, 22.698], [5.453, -7.428, 22.699], [2.754, -8.392, 22.687], [4.378, -13.068, 22.692], [1.141, -3.722, 22.692], [0.071, -9.349, 22.689], [3.307, -5.625, 22.694], [4.929, -10.294, 22.717]]}, "structure_relaxed_in_r2scan": {"lattice_angstrom": [[-1.619, -8.415, 0.0], [6.478, -5.61, 0.0], [-2.866, -2.523, 40.598]], "species": ["Ge", "Ge", "Ge", "Ta", "Ge", "Ta", "Ge", "Ta", "Ge", "Ta", "Ge", "Ta", "Ge", "Ta", "Ge", "Ge", "Ge", "Ge", "Ta", "O", "O", "O", "O", "O", "O", "Zn", "Zn", "O", "Zn", "Zn", "Zn", "Zn", "O", "O", "O", "O", "O", "O", "O", "Zn", "Zn", "Zn", "Zn", "Zn", "Zn", "Zn", "O", "O", "O", "O", "O", "O", "O", "Zn", "Zn", "Zn", "Zn", "Zn", "Zn", "Zn", "O", "O", "O", "O", "O", "O", "O", "Zn", "Zn", "Zn", "Zn", "Zn", "Zn", "Zn", "O", "O", "O", "O", "O", "O", "O", "Zn", "Zn", "Zn", "Zn", "Zn", "Zn", "Zn", "O", "O", "O", "O", "O", "O", "O", "Zn", "Zn", "Zn", "Zn", "Zn", "Zn", "Zn", "O", "O", "O", "O", "O", "O", "O", "Zn", "Zn", "Zn", "Zn", "Zn", "Zn", "Zn", "Zn", "Zn", "Zn", "Zn", "O", "O", "O", "Zn", "O", "Zn", "O", "Zn", "O", "O", "O", "O", "O", "Zn", "Zn", "Zn", "Zn", "O", "O", "Zn", "Zn", "Ta", "O", "O", "O", "Ge", "Ge", "Ta", "Ge", "Ge", "Ta", "Ge", "Ta", "Ge", "Ge", "Ge", "Ge", "Ge", "Ge", "Ge", "Ta", "Ta", "Ta", "Ge", "Ge", "Ge", "Ta", "Ta", "Ta", "Ge", "Ge", "Ge", "Ge", "Ge", "Ge", "Ta", "Ta", "Ta", "Ge", "Ge", "Ge", "Ge", "Ge", "Ge", "Ta", "Ta", "Ta", "Ge", "Ge", "Ge"], "cartesian_positions_angstrom": [[2.054, -11.047, -15.662], [2.701, -8.182, -15.677], [4.395, -12.848, -15.542], [4.805, -10.081, -15.823], [5.354, -7.198, -15.592], [3.175, -5.398, -15.762], [0.396, -6.349, -15.536], [-0.028, -9.123, -15.806], [0.996, -3.599, -15.563], [3.129, -11.91, -13.425], [2.382, -1.628, -13.519], [1.676, -7.383, -13.432], [3.864, -9.269, -13.572], [6.312, -8.169, -13.209], [4.204, -6.263, -13.394], [-0.032, -5.37, -12.718], [2.27, -4.467, -13.28], [5.058, -13.775, -12.843], [2.279, -9.717, -11.578], [5.979, -8.002, -11.226], [3.355, -11.424, -11.273], [1.823, -7.841, -11.358], [4.958, -13.787, -10.789], [3.358, -5.589, -10.459], [2.546, -2.156, -10.496], [4.972, -6.518, -10.274], [4.844, -11.981, -10.094], [0.031, -5.5, -10.701], [-0.079, -3.732, -10.001], [1.697, -6.405, -10.063], [3.442, -3.805, -9.994], [-0.315, -9.29, -9.912], [4.963, -6.572, -8.241], [3.274, -9.325, -8.261], [4.859, -12.093, -8.157], [0.058, -3.715, -8.127], [1.62, -6.551, -8.125], [-0.022, -9.299, -8.032], [3.298, -3.729, -8.044], [0.028, -5.612, -7.474], [4.823, -8.41, -7.545], [3.262, -11.095, -7.492], [1.71, -8.441, -7.544], [3.316, -5.654, -7.573], [1.685, -2.78, -7.455], [6.437, -5.538, -7.451], [3.255, -11.199, -5.52], [1.637, -8.407, -5.551], [0.017, -5.597, -5.521], [4.872, -8.407, -5.562], [3.263, -5.619, -5.576], [1.637, -2.797, -5.5], [0.001, 0.024, -5.502], [3.265, -3.755, -4.916], [0.02, -9.328, -4.907], [4.867, -12.128, -4.891], [3.251, -9.329, -4.9], [1.647, -6.541, -4.914], [0.006, -3.722, -4.901], [4.864, -6.548, -4.901], [3.239, -3.74, -2.929], [0.0, -9.35, -2.929], [4.858, -12.154, -2.929], [3.239, -9.35, -2.929], [1.619, -6.545, -2.929], [0.0, -3.74, -2.929], [4.858, -6.545, -2.929], [3.239, -11.219, -2.296], [1.619, -8.415, -2.296], [0.0, -5.61, -2.296], [4.858, -8.415, -2.296], [3.239, -5.61, -2.296], [1.619, -2.805, -2.296], [0.0, 0.0, -2.296], [3.239, -11.219, -0.316], [1.619, -8.415, -0.316], [0.0, -5.61, -0.316], [4.858, -8.415, -0.316], [3.239, -5.61, -0.316], [1.619, -2.805, -0.316], [0.0, 0.0, -0.316], [3.239, -3.74, 0.316], [0.0, -9.35, 0.316], [4.858, -12.154, 0.316], [3.239, -9.35, 0.316], [1.619, -6.545, 0.316], [0.0, -3.74, 0.316], [4.858, -6.545, 0.316], [3.239, -3.74, 2.296], [0.0, -9.35, 2.296], [4.858, -12.154, 2.296], [3.239, -9.35, 2.296], [1.619, -6.545, 2.296], [0.0, -3.74, 2.296], [4.858, -6.545, 2.296], [3.239, -11.219, 2.929], [1.619, -8.415, 2.929], [0.0, -5.61, 2.929], [4.858, -8.415, 2.929], [3.239, -5.61, 2.929], [1.619, -2.805, 2.929], [0.0, 0.0, 2.929], [3.229, -11.237, 4.948], [1.654, -8.404, 4.891], [0.016, -5.601, 4.922], [4.874, -8.445, 4.911], [3.237, -5.599, 4.955], [1.61, -2.734, 4.934], [0.04, -0.032, 4.908], [3.181, -3.711, 5.502], [0.09, -9.306, 5.746], [4.882, -12.179, 5.461], [3.249, -9.341, 5.519], [1.606, -6.564, 5.548], [0.029, -3.726, 5.561], [4.884, -6.574, 5.468], [0.285, -0.193, 7.715], [1.514, -2.947, 8.376], [3.298, -5.648, 7.862], [3.224, -11.288, 7.85], [4.809, -12.276, 7.483], [3.202, -9.403, 7.533], [3.139, -3.736, 7.586], [-0.06, -5.714, 8.138], [-0.024, -3.848, 7.539], [4.841, -8.498, 8.191], [4.883, -6.615, 7.479], [1.424, -8.557, 7.985], [1.639, -6.574, 7.581], [-0.97, -9.794, 9.174], [-0.315, -5.756, 10.086], [4.891, -8.574, 10.173], [1.641, -8.572, 10.033], [5.518, -6.758, 10.395], [-0.027, -3.976, 10.984], [0.985, -6.964, 10.863], [0.306, -9.791, 10.716], [1.984, -3.385, 10.486], [4.819, -4.972, 10.386], [4.695, -12.167, 11.149], [3.252, -8.943, 11.213], [3.414, -4.218, 11.558], [0.373, -1.094, 11.846], [3.097, -10.949, 11.418], [2.41, -5.917, 11.569], [-0.218, -4.154, 13.443], [-0.678, -6.792, 13.415], [0.316, -1.405, 13.727], [4.061, -8.041, 13.543], [1.466, -8.784, 13.539], [2.0, -5.954, 13.645], [2.4, -3.217, 13.716], [3.473, -10.835, 13.578], [4.701, -5.147, 13.695], [4.923, -10.284, 15.84], [0.095, -9.289, 15.887], [5.409, -7.472, 15.909], [0.584, -6.486, 15.878], [2.195, -11.16, 15.873], [3.313, -5.616, 15.885], [2.755, -8.387, 15.935], [4.412, -13.048, 15.867], [1.086, -3.72, 15.918], [5.688, -6.07, 18.124], [0.815, -5.132, 18.139], [2.439, -9.802, 18.152], [0.335, -7.907, 18.168], [3.568, -4.176, 18.138], [5.154, -8.868, 18.173], [3.061, -6.966, 18.161], [4.676, -11.64, 18.121], [1.443, -2.276, 18.131], [1.398, -8.875, 20.414], [4.64, -5.134, 20.402], [-0.222, -4.205, 20.416], [0.32, -1.377, 20.387], [1.924, -6.051, 20.396], [3.566, -10.723, 20.384], [-0.763, -6.963, 20.407], [2.483, -3.223, 20.405], [4.108, -7.895, 20.418], [0.576, -6.479, 22.663], [2.209, -11.128, 22.655], [5.442, -7.382, 22.665], [2.743, -8.377, 22.673], [4.374, -13.059, 22.676], [1.133, -3.715, 22.684], [0.057, -9.36, 22.652], [3.304, -5.646, 22.651], [4.907, -10.325, 22.672]]}}, {"contact_face": "(0001)", "contact_strains_percent": [-0.4, -0.4], "area_angstrom2": 63.6, "formula": "Ge44O60Ta27Zn56", "electron_barrier_eV": -0.85, "hole_barrier_eV": 3.35, "interface_energy_J_per_m2": 0.76, "rough_electron_barrier_at_the_opposite_face_eV": 0.22, "depth_of_the_deepest_atom_whose_bonding_differs_from_the_bulks_angstrom": 5.2, "k_mesh": [4, 4, 1], "largest_force_eV_per_angstrom": 0.078, "relaxation_settled": true, "thickest_mixed_layer_angstrom": 2.1, "contact_atoms": 71, "contact_atoms_over_3.6_angstrom_from_the_semiconductors": 47, "structure_from_the_learned_potential": {"lattice_angstrom": [[-1.619, 8.415, 0.0], [-6.478, -5.61, 0.0], [0.122, -2.662, 39.767]], "species": ["Ge", "Ge", "Ge", "Ge", "Ge", "Ge", "Ta", "Ta", "Ta", "Ta", "Ge", "Ta", "Ta", "Ge", "Ge", "Ge", "Ge", "Ge", "Ta", "O", "O", "O", "O", "O", "Zn", "O", "Zn", "Zn", "Zn", "O", "Zn", "Zn", "Zn", "O", "O", "O", "O", "O", "O", "O", "Zn", "Zn", "Zn", "Zn", "Zn", "Zn", "Zn", "O", "O", "O", "O", "O", "O", "O", "Zn", "Zn", "Zn", "Zn", "Zn", "Zn", "Zn", "O", "O", "O", "O", "O", "O", "O", "Zn", "Zn", "Zn", "Zn", "Zn", "Zn", "Zn", "O", "O", "O", "O", "O", "O", "O", "Zn", "Zn", "Zn", "Zn", "Zn", "Zn", "Zn", "O", "O", "O", "O", "O", "O", "O", "Zn", "Zn", "Zn", "Zn", "Zn", "Zn", "Zn", "O", "O", "O", "O", "O", "O", "O", "Zn", "Zn", "Zn", "Zn", "Zn", "Zn", "Zn", "Zn", "Zn", "O", "Zn", "O", "Zn", "Zn", "O", "O", "O", "Zn", "O", "O", "Ta", "Ta", "O", "O", "O", "Zn", "Ge", "Ta", "Ge", "Ta", "O", "Ta", "Ge", "Ta", "Ta", "Ge", "Ta", "Ge", "Ge", "Ge", "Ge", "Ge", "Ge", "Ge", "Ta", "Ta", "Ta", "Ge", "Ge", "Ge", "Ge", "Ge", "Ge", "Ge", "Ge", "Ge", "Ta", "Ta", "Ta", "Ta", "Ta", "Ta", "Ge", "Ge", "Ge", "Ge", "Ge", "Ge", "Ge", "Ge", "Ge", "Ta", "Ta", "Ta", "Ge", "Ge", "Ge"], "cartesian_positions_angstrom": [[-4.28, 1.537, -15.481], [-6.382, -0.375, -15.466], [-4.709, 4.353, -15.43], [-5.983, -3.234, -15.437], [-1.527, 0.515, -15.429], [-2.666, 6.174, -15.414], [-7.003, 2.421, -15.518], [-3.685, -1.31, -15.45], [-2.11, 3.371, -15.457], [-2.986, 1.013, -13.28], [-5.63, 2.213, -13.349], [-4.588, -3.645, -13.241], [-1.156, 5.814, -13.237], [-5.044, -0.939, -13.263], [-0.789, 2.861, -13.123], [-0.409, 0.091, -12.893], [-3.303, 3.925, -12.875], [-3.883, 6.506, -12.864], [-5.243, 0.799, -11.379], [-4.737, -3.66, -11.238], [-3.164, 0.821, -11.19], [-7.228, 0.385, -11.125], [-2.753, -1.951, -10.976], [-3.0, 3.918, -10.926], [-4.793, -1.696, -10.688], [-0.349, 0.218, -10.792], [-6.576, -3.534, -10.197], [-1.129, 4.292, -10.173], [-4.684, 4.596, -10.162], [-5.187, 2.296, -10.205], [-1.987, -0.5, -10.038], [-3.067, 2.29, -9.897], [-7.13, 2.12, -9.773], [-1.578, 4.675, -8.25], [-4.821, 4.651, -8.227], [-1.667, -0.885, -8.165], [-4.83, -0.959, -8.294], [-6.432, -3.771, -8.168], [-3.193, 1.9, -8.052], [-6.632, 1.85, -7.954], [-3.195, 5.614, -7.588], [-4.927, 2.788, -7.528], [-4.815, -2.79, -7.563], [-6.417, -0.071, -7.536], [-3.336, -0.011, -7.488], [-1.53, 2.84, -7.467], [-0.129, 0.063, -7.35], [-4.836, -2.806, -5.584], [-6.468, -0.018, -5.559], [-3.253, 0.005, -5.535], [-4.862, 2.803, -5.555], [-0.026, 0.01, -5.432], [-1.603, 2.82, -5.522], [-3.234, 5.612, -5.605], [-6.45, -3.708, -4.883], [-1.624, 4.698, -4.902], [-4.863, -0.95, -4.896], [-6.473, 1.852, -4.908], [-1.655, -0.958, -4.889], [-3.237, 1.88, -4.907], [-4.844, 4.67, -4.915], [-6.478, -3.74, -2.929], [-1.619, 4.675, -2.929], [-4.858, -0.935, -2.929], [-6.478, 1.87, -2.929], [-1.619, -0.935, -2.929], [-3.239, 1.87, -2.929], [-4.858, 4.675, -2.929], [-4.858, -2.805, -2.296], [-6.478, 0.0, -2.296], [-3.239, 0.0, -2.296], [-4.858, 2.805, -2.296], [0.0, 0.0, -2.296], [-1.619, 2.805, -2.296], [-3.239, 5.61, -2.296], [-4.858, -2.805, -0.316], [-6.478, 0.0, -0.316], [-3.239, 0.0, -0.316], [-4.858, 2.805, -0.316], [0.0, 0.0, -0.316], [-1.619, 2.805, -0.316], [-3.239, 5.61, -0.316], [-6.478, -3.74, 0.316], [-1.619, 4.675, 0.316], [-4.858, -0.935, 0.316], [-6.478, 1.87, 0.316], [-1.619, -0.935, 0.316], [-3.239, 1.87, 0.316], [-4.858, 4.675, 0.316], [-6.478, -3.74, 2.296], [-1.619, 4.675, 2.296], [-4.858, -0.935, 2.296], [-6.478, 1.87, 2.296], [-1.619, -0.935, 2.296], [-3.239, 1.87, 2.296], [-4.858, 4.675, 2.296], [-4.858, -2.805, 2.929], [-6.478, 0.0, 2.929], [-3.239, 0.0, 2.929], [-4.858, 2.805, 2.929], [0.0, 0.0, 2.929], [-1.619, 2.805, 2.929], [-3.239, 5.61, 2.929], [-4.962, -2.825, 4.897], [-6.396, 0.004, 4.972], [-3.154, 0.059, 5.008], [-4.865, 2.815, 4.907], [0.032, -0.083, 4.968], [-1.704, 2.808, 4.904], [-3.308, 5.66, 4.898], [-6.619, -3.812, 5.4], [-1.649, 4.707, 5.312], [-4.738, -0.964, 5.418], [-6.414, 1.886, 5.627], [-1.592, -0.941, 5.735], [-3.296, 1.917, 5.64], [-4.917, 4.695, 5.569], [-5.012, -3.388, 7.53], [-4.601, 4.042, 7.845], [-1.548, 4.758, 7.288], [-6.261, -0.377, 7.708], [-4.596, -1.374, 7.494], [-2.649, 6.193, 7.935], [-0.711, 0.114, 8.449], [-6.863, -3.83, 7.456], [-3.429, 2.486, 7.641], [-5.862, 1.507, 7.642], [-1.642, 3.026, 8.249], [-4.024, 5.429, 9.275], [-2.922, 0.467, 9.115], [-3.575, -1.407, 9.267], [-4.605, 1.705, 9.101], [-1.51, 4.359, 9.846], [-5.246, -0.168, 9.779], [-4.868, -2.879, 9.717], [-6.453, -3.417, 10.728], [-7.245, 2.352, 10.608], [-5.227, 4.112, 10.643], [-2.758, 3.139, 10.916], [-6.844, -0.224, 10.991], [-2.957, -1.215, 11.11], [-2.039, 0.639, 11.085], [-4.977, -3.462, 12.939], [-2.807, -1.576, 13.136], [-1.157, 3.01, 13.107], [-5.417, -0.719, 13.06], [-6.04, 2.105, 13.095], [-1.877, 5.856, 13.021], [-3.924, 4.012, 13.01], [-3.473, 1.225, 13.088], [-0.538, 0.2, 13.087], [-3.917, -2.589, 15.311], [-7.151, 1.138, 15.276], [-2.293, 2.105, 15.3], [-6.013, -4.434, 15.322], [-2.827, 4.896, 15.32], [-4.419, 0.222, 15.368], [-4.945, 3.034, 15.329], [-6.538, -1.635, 15.292], [-1.68, -0.68, 15.336], [-7.397, 2.543, 17.558], [-2.54, 3.485, 17.562], [-4.154, -1.204, 17.576], [-3.049, 6.327, 17.568], [-4.671, 1.657, 17.58], [-6.292, -3.021, 17.564], [-5.227, 4.439, 17.582], [-6.849, -0.236, 17.565], [-1.984, 0.708, 17.574], [-2.795, -1.637, 19.822], [-6.035, 2.102, 19.817], [-1.178, 3.032, 19.818], [-3.87, 3.942, 19.819], [-5.488, -0.728, 19.811], [-0.631, 0.202, 19.824], [-4.964, -3.492, 19.82], [-1.715, 5.864, 19.815], [-3.332, 1.193, 19.825], [-3.892, -2.577, 22.062], [-7.127, 1.185, 22.052], [-2.273, 2.118, 22.082], [-6.032, -4.446, 22.074], [-2.794, 4.902, 22.045], [-4.419, 0.233, 22.056], [-4.934, 3.023, 22.085], [-6.554, -1.652, 22.053], [-1.694, -0.722, 22.087]]}, "structure_relaxed_in_r2scan": {"lattice_angstrom": [[-1.619, 8.415, 0.0], [-6.478, -5.61, 0.0], [-0.016, -2.753, 39.942]], "species": ["Ge", "Ge", "Ge", "Ge", "Ge", "Ge", "Ta", "Ta", "Ta", "Ta", "Ge", "Ta", "Ta", "Ge", "Ge", "Ge", "Ge", "Ge", "Ta", "O", "O", "O", "O", "O", "Zn", "O", "Zn", "Zn", "Zn", "O", "Zn", "Zn", "Zn", "O", "O", "O", "O", "O", "O", "O", "Zn", "Zn", "Zn", "Zn", "Zn", "Zn", "Zn", "O", "O", "O", "O", "O", "O", "O", "Zn", "Zn", "Zn", "Zn", "Zn", "Zn", "Zn", "O", "O", "O", "O", "O", "O", "O", "Zn", "Zn", "Zn", "Zn", "Zn", "Zn", "Zn", "O", "O", "O", "O", "O", "O", "O", "Zn", "Zn", "Zn", "Zn", "Zn", "Zn", "Zn", "O", "O", "O", "O", "O", "O", "O", "Zn", "Zn", "Zn", "Zn", "Zn", "Zn", "Zn", "O", "O", "O", "O", "O", "O", "O", "Zn", "Zn", "Zn", "Zn", "Zn", "Zn", "Zn", "Zn", "Zn", "O", "Zn", "O", "Zn", "Zn", "O", "O", "O", "Zn", "O", "O", "Ta", "Ta", "O", "O", "O", "Zn", "Ge", "Ta", "Ge", "Ta", "O", "Ta", "Ge", "Ta", "Ta", "Ge", "Ta", "Ge", "Ge", "Ge", "Ge", "Ge", "Ge", "Ge", "Ta", "Ta", "Ta", "Ge", "Ge", "Ge", "Ge", "Ge", "Ge", "Ge", "Ge", "Ge", "Ta", "Ta", "Ta", "Ta", "Ta", "Ta", "Ge", "Ge", "Ge", "Ge", "Ge", "Ge", "Ge", "Ge", "Ge", "Ta", "Ta", "Ta", "Ge", "Ge", "Ge"], "cartesian_positions_angstrom": [[-4.221, 1.598, -15.512], [-6.371, -0.289, -15.523], [-4.668, 4.429, -15.447], [-5.892, -3.21, -15.485], [-1.485, 0.607, -15.471], [-2.6, 6.217, -15.443], [-6.982, 2.462, -15.626], [-3.645, -1.254, -15.541], [-2.024, 3.438, -15.579], [-2.914, 1.128, -13.292], [-5.63, 2.286, -13.417], [-4.536, -3.574, -13.236], [-1.101, 5.862, -13.25], [-4.994, -0.824, -13.335], [-0.673, 2.958, -13.181], [-0.592, -0.085, -12.831], [-3.104, 3.823, -12.794], [-3.909, 6.324, -12.78], [-5.206, 0.873, -11.431], [-4.758, -3.641, -11.278], [-3.162, 0.839, -11.181], [-7.164, 0.411, -11.103], [-2.748, -1.994, -10.909], [-2.985, 3.939, -10.832], [-4.804, -1.634, -10.682], [-0.379, 0.211, -10.759], [-6.577, -3.536, -10.228], [-1.089, 4.293, -10.187], [-4.739, 4.532, -10.162], [-5.212, 2.365, -10.207], [-2.018, -0.499, -10.02], [-3.085, 2.29, -9.869], [-7.146, 2.071, -9.789], [-1.596, 4.664, -8.232], [-4.852, 4.638, -8.211], [-1.694, -0.894, -8.143], [-4.844, -0.976, -8.276], [-6.458, -3.786, -8.16], [-3.211, 1.887, -8.022], [-6.652, 1.833, -7.952], [-3.216, 5.598, -7.61], [-4.952, 2.774, -7.531], [-4.844, -2.804, -7.57], [-6.435, -0.086, -7.543], [-3.356, -0.024, -7.476], [-1.539, 2.838, -7.467], [-0.142, 0.049, -7.356], [-4.848, -2.815, -5.575], [-6.475, -0.026, -5.55], [-3.264, -0.001, -5.516], [-4.876, 2.797, -5.548], [-0.037, 0.001, -5.428], [-1.611, 2.814, -5.512], [-3.245, 5.604, -5.605], [-6.461, -3.718, -4.888], [-1.634, 4.695, -4.909], [-4.874, -0.96, -4.899], [-6.485, 1.844, -4.914], [-1.664, -0.968, -4.894], [-3.246, 1.879, -4.913], [-4.852, 4.667, -4.922], [-6.478, -3.74, -2.929], [-1.619, 4.675, -2.929], [-4.858, -0.935, -2.929], [-6.478, 1.87, -2.929], [-1.619, -0.935, -2.929], [-3.239, 1.87, -2.929], [-4.858, 4.675, -2.929], [-4.858, -2.805, -2.296], [-6.478, 0.0, -2.296], [-3.239, 0.0, -2.296], [-4.858, 2.805, -2.296], [0.0, 0.0, -2.296], [-1.619, 2.805, -2.296], [-3.239, 5.61, -2.296], [-4.858, -2.805, -0.316], [-6.478, 0.0, -0.316], [-3.239, 0.0, -0.316], [-4.858, 2.805, -0.316], [0.0, 0.0, -0.316], [-1.619, 2.805, -0.316], [-3.239, 5.61, -0.316], [-6.478, -3.74, 0.316], [-1.619, 4.675, 0.316], [-4.858, -0.935, 0.316], [-6.478, 1.87, 0.316], [-1.619, -0.935, 0.316], [-3.239, 1.87, 0.316], [-4.858, 4.675, 0.316], [-6.478, -3.74, 2.296], [-1.619, 4.675, 2.296], [-4.858, -0.935, 2.296], [-6.478, 1.87, 2.296], [-1.619, -0.935, 2.296], [-3.239, 1.87, 2.296], [-4.858, 4.675, 2.296], [-4.858, -2.805, 2.929], [-6.478, 0.0, 2.929], [-3.239, 0.0, 2.929], [-4.858, 2.805, 2.929], [0.0, 0.0, 2.929], [-1.619, 2.805, 2.929], [-3.239, 5.61, 2.929], [-4.889, -2.816, 4.884], [-6.354, -0.001, 4.96], [-3.098, 0.068, 5.004], [-4.8, 2.804, 4.889], [0.113, -0.027, 4.915], [-1.674, 2.845, 4.886], [-3.278, 5.672, 4.915], [-6.577, -3.758, 5.386], [-1.618, 4.728, 5.378], [-4.674, -0.966, 5.424], [-6.366, 1.898, 5.618], [-1.495, -0.893, 5.678], [-3.235, 1.93, 5.676], [-4.838, 4.654, 5.592], [-4.844, -3.462, 7.407], [-4.408, 4.123, 8.066], [-1.513, 4.859, 7.34], [-6.198, -0.391, 7.676], [-4.582, -1.402, 7.514], [-2.274, 6.582, 7.881], [-0.6, 0.47, 8.576], [-6.723, -3.615, 7.397], [-3.289, 2.484, 7.646], [-5.792, 1.506, 7.558], [-1.553, 3.111, 8.353], [-3.871, 5.909, 8.805], [-2.971, 0.339, 9.163], [-3.702, -1.502, 9.346], [-4.568, 1.702, 9.02], [-1.694, 4.386, 9.95], [-5.411, -0.137, 9.741], [-4.78, -3.032, 9.866], [-6.542, -3.365, 10.796], [-7.579, 2.31, 10.738], [-5.433, 3.763, 10.825], [-2.854, 3.066, 10.964], [-6.95, -0.196, 10.988], [-3.063, -1.266, 11.169], [-2.123, 0.581, 11.094], [-5.088, -3.464, 13.024], [-2.888, -1.641, 13.225], [-1.285, 2.981, 13.221], [-5.547, -0.713, 13.113], [-6.154, 2.09, 13.24], [-1.929, 5.834, 13.104], [-4.002, 4.005, 13.082], [-3.534, 1.191, 13.144], [-0.694, 0.146, 13.175], [-4.02, -2.614, 15.382], [-7.266, 1.116, 15.383], [-2.405, 2.054, 15.389], [-6.115, -4.466, 15.412], [-2.917, 4.855, 15.431], [-4.501, 0.187, 15.45], [-5.007, 3.004, 15.406], [-6.619, -1.662, 15.372], [-1.775, -0.739, 15.419], [-7.478, 2.512, 17.646], [-2.621, 3.44, 17.659], [-4.236, -1.25, 17.664], [-3.128, 6.307, 17.665], [-4.75, 1.634, 17.661], [-6.372, -3.035, 17.65], [-5.321, 4.404, 17.661], [-6.923, -0.266, 17.661], [-2.064, 0.674, 17.671], [-2.88, -1.667, 19.93], [-6.108, 2.071, 19.91], [-1.259, 3.006, 19.918], [-3.969, 3.911, 19.923], [-5.578, -0.756, 19.909], [-0.725, 0.174, 19.934], [-5.038, -3.511, 19.922], [-1.798, 5.841, 19.919], [-3.41, 1.171, 19.928], [-4.0, -2.585, 22.189], [-7.224, 1.173, 22.156], [-2.377, 2.108, 22.186], [-6.119, -4.477, 22.184], [-2.869, 4.874, 22.144], [-4.498, 0.205, 22.151], [-4.996, 2.971, 22.204], [-6.603, -1.694, 22.15], [-1.771, -0.776, 22.197]]}}], "notes_on_the_results": {"notes": ["in cells 1 and 2 one or more of the contact's atoms have at least four O neighbours, as in their oxide, which the mixed layer's thickness can miss; the barrier is that of this reacted interface", "at electron barriers under 0.37 eV the Fermi level is inside r²SCAN's own conduction band, whose electrons may hold the barrier up", "in 1 of its 2 cells the two crystals have mixed, so the interface isn't abrupt: the barrier there is that of the mixed layer found, and not of the contact's own crystal and face, and the interface energy includes the heat of that reaction, as far as this thin cell and short search let it go", "the search could add or remove atoms at the chemical potentials given, as if from a reservoir, and the interface energy includes what that gained; had the two crystals been their only source, with pure elements left over, the same cells would give 1.75 J/m², or less if those elements reacted in turn"]}, "run_times": ["structure search with the learned potential PET-MAD, 2 runs (187 to 190 atoms): 585 to 630 s each on 16 vCPUs (AMD EPYC, Intel Xeon).", "r²SCAN relaxation in our DFT code, 2 runs (187 to 190 atoms): 404 to 695 s each on 16 vCPUs (AMD EPYC).", "r²SCAN single point in our DFT code (190 atoms): 474 s on 60 vCPUs (AMD EPYC).", "r²SCAN single point in our DFT code (187 atoms): 296 s on 16 vCPUs (AMD EPYC)."]}